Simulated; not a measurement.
{"formula": "TlDySe2", "space_group": "R-3m", "property": "point defect", "of": {"defect": "Mn on Dy's site"}, "method": {"name": "r²SCAN+rVV10 supercell at one k-point, searched from several starting structures in PBEsol, corrected for its size, and set against HSE06's band edges", "program": "VASP 6.6.1, with our DFT code for the band edges and the permittivity, and pydefect 0.10.1 for the correction", "known_error": "Twenty-nine levels of Ti to Cu, nearly all in tetrahedral semiconductors, were 0.2 eV from measured ones on average, but both in gaps of over 3.5 eV were 0.8 too high; formation energies were 0.5 eV off for Schottky and Frenkel pairs, nearly all in halides, and a like calculation of neutral oxygen vacancies was 0.8 eV off."}, "notes": ["Charges from +4 to −2 were calculated, in a supercell of 48 atoms whose images lie 11.5 Å apart. There, at one mean-value k-point, away from Γ, VASP relaxed 41 defect structures with PBEsol, and then, with r²SCAN+rVV10, the best at each charge that the defect held. A relaxation stops, often at its first step in the second functional, once it is predicted to gain under 4 meV more in the first or 8 meV in the second, and that gain is counted. One that runs out of steps may have up to 50 meV left. The size correction (after Kumagai and Oba) uses a static permittivity of 19 to 25 by axis.", "Where Mn has a partly filled d or f shell, its levels are less sure, since r²SCAN misplaces such a shell.", "Only the nearest neighbours are listed, so longer bonds may be left out.", "The remaining notes are on the crystal's structure and ground state.", "Dy is calculated as trivalent, with its 4f electrons held in the core, so their moment and levels are left out. Its PAW file is pslibrary's, regenerated with an added f projector that was set by agreement with VASP.", "The gap in r²SCAN+rVV10 is typically 20 to 30% too narrow, by our tests.", "The ground state's values with spin–orbit coupling are our DFT code's without it, plus the changes that VASP finds in r²SCAN, since our DFT code can't add it with our PAW files that hold 4f electrons in the core."], "caution": "Some of these results are doubtful; see the notes after them.", "values": {"host_band_gap_eV": 1.7, "stable_charges": [0, -1], "further_charges_may_be_stable": true, "transition_levels": [{"charges": "0/-1", "above_valence_band_eV": null, "below_conduction_band_eV": null}], "formation_energy_with_fermi_level_at_valence_band_top_eV": {"0": null, "-1": 0.35}, "formation_energy_with_fermi_level_in_mid_gap_eV": -0.5, "growth_for_these_energies": {"favours_the_defect": "most", "chemical_potentials_from_elements_at_0_K_eV": {"Mn": -1.57, "Dy": -5.31}, "in_equilibrium_with": ["solid TlMnSe₂ from OQMD"]}, "unpaired_electrons_outside_4f_shells": {"-1": 5}}, "structure": {"cell": {"a": 4.127, "c": 23.085}, "sites": [["Tl", "3a", 0, 0, 0], ["Dy", "3b", 0, 0, 0.5], ["Se", "6c", 0, 0, 0.2353]], "relaxed_in": "r²SCAN+rVV10", "starting_structure": "a calculated one from the Materials Project"}, "ground_state": {"method": "r²SCAN+rVV10", "program": "our DFT code", "energy_above_hull_meV_per_atom": 0, "magnetic_order_without_4f_moments": "none"}, "notes_on_the_results": {"notes": ["Aligned by the mean electrostatic potential, HSE06's valence-band top lies 0.10 eV below r²SCAN+rVV10's, and its conduction-band bottom 0.16 eV above r²SCAN+rVV10's, whose gap is 1.44 eV with the supercell's settings. These values leave out spin–orbit coupling, which narrows the ground state's gap by 0.09 eV. The 4f electrons of Dy are held in the core, so any band edge, level or trapping that they would bring is left out. Unless it is said below, a deep level stays put while those edges move, so its depth changes by that edge's shift.", "The level (0/−1) isn't given: a further hole may well be held like the one before it, but this method can't show how deeply. It isn't known whether the defect can turn positive.", "At a charge of −1, with five unpaired electrons and 96% of the atoms' spin on one Mn, it has 6 Se at 2.77 Å, where Dy had 6 Se at 2.86 Å.", "These further numbers aren't settled. By r²SCAN+rVV10's own states, at +4, +2, +1, 0, −1 and −2, (0/−1) lies 0.36 eV inside the valence band.", "These numbers aren't settled, and are only for information. With the Fermi level at the valence-band top, the formation energy came out at 0.34 eV or less at a charge of 0. A bound isn't a run's energy, but that of the next charge with a weakly bound carrier added.", "With the Fermi level at the valence-band top, the formation energy is 6.73 eV at a charge of +4, 4.58 eV at +2 and 1.23 eV at +1. By these runs those charges are never stable, and in a larger cell the defect may not keep them.", "Elemental Mn is taken as antiferromagnetic, body-centred cubic δ-Mn. That came out below α-Mn, the real form at room temperature, in the collinear magnetic orders that we calculated. With the Fermi level less than 1.35 eV below the conduction-band bottom its energy is below zero, so it would form until it had pushed the Fermi level back."]}, "run_times": {"this_property": ["Our DFT code, r²SCAN single point, 2 runs (4 atoms): 5 s (100 k-points) and 6 s (392 k-points) on 4 vCPUs (AMD EPYC).", "Our DFT code, r²SCAN single point with band energies, 4 runs (4 atoms): from 5 s (100 k-points, bands at 26 k-points) to 7 s (196 k-points, bands at 4 k-points) on 4 vCPUs, summing to 23 s.", "Our DFT code, HSE06 single point with band energies (4 atoms, 196 k-points, bands at 3 k-points): 51 s on 16 vCPUs (Intel Xeon).", "Our DFT code, r²SCAN DFPT Γ-point phonons, permittivity and Born charges with their ground state (4 atoms, 196 k-points, 256-point k-mesh for the field's response in a reduced basis, 2,376-point k-mesh for the sum of the electric susceptibility): 2.6 min on 16 vCPUs (Intel Xeon).", "pydefect, finite-size charge corrections, 42 runs: 2 to 4 s each on 4 vCPUs, summing to 1.8 min.", "Its runs, timed or not, include those on the perfect crystal, and any on an element, but not those behind its hull of competing phases."]}}